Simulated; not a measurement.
{"fragment": "TiCl4", "formula": "TiCl4", "covered_by": "Si*, 12 in the cell, or 8.8 a nm²", "face": "C54-TiSi₂(111)", "about": "Part of a network of reactions for the thermal atomic layer deposition of TiSi2 on itself. The slab was cut from the crystal at rev-vdW-DF2's lattice (a = 4.805, b = 8.267, c = 8.541 Å), and is 6.9 Å thick, with its lowest 42% of atoms held and Si outermost. In rev-vdW-DF2 it had the lowest surface energy of 26 endings of 9 low-index faces that aren't polar, each in its smallest cell, at chemical potentials midway between those of the film's equilibria with its two neighbouring solids. In rev-vdW-DF2's tests of this slab with Cl, CO and an adatom, a finer k-mesh than the energies' moved an energy of adsorption by up to 0.01 eV (1.1%), a wider cell (where the site was the same) by 0.006 eV (0.5%), and more held layers by 0.04 eV (3.5%), where the percentages are of those energies' mean size. The film is taken to be this form of the crystal, though it may grow in another, or be amorphous.", "method": "Plane-wave PAW DFT in our DFT code. rev-vdW-DF2 made the structures and vibrations, from starts that learned potentials proposed, and r²SCAN+rVV10, optB88-vdW and RPBE are single points on those structures. optB88-vdW is close kin to rev-vdW-DF2, so their agreement shows little. RPBE has no dispersion, so it binds large fragments too weakly, to the slab and to each other. A star marks what is adsorbed. Energies are electronic, with no zero-point energy unless they say so. PET-MAD ran with D3 dispersion. The slab is Ti24Si48, with its lowest 30 atoms held, in a cell of 1.36 nm² by 27.5 Å, with a dipole correction. Its k-mesh is 2×2 shifted for structures and 3×3 for energies, which are extrapolated from a Gaussian smearing of 0.2 eV. Each energy had a search for lower electronic states. rev-vdW-DF2's also tested for a magnet, and the other methods have spin only where it found one. In a bond or a structure the slab's atoms are marked (s) and the layer's (l), and z is from the slab's highest atom under the layer alone. Atoms count as bonded within 1.22 times the sum of their covalent radii plus 0.1 Å, and hollows of different stacking aren't told apart. Wavenumbers are with the slab held still, so by the reduced mass the stretch of a bond to one of its atoms is too low, by up to about half where that atom is much the lighter. The layer is held still too, so the stretch of a heavy atom's bond to one of its light atoms can be several times too low. The layer serves as the surface. Its atoms stay near their places in the lowest arrangement found in which all touch the slab, and none of the slab's moves by over about 1.8 Å. Each energy is taken against that layer alone. Whatever the equation names is added to the whole layer. Whether such a layer would form, or last at a process's temperature, isn't tested here.", "the_layer_alone_in_rev-vdW-DF2": {"copies_by_their_bonds": {"Si to 4 Si and 2 Ti": 6, "Si to 2 Si and 1 Ti": 6}, "contacts_of_bonding_length_between_copies": {"Si–Si": 12}, "it_rebuilds_the_face": "It moves atoms of the slab by up to about 1.2 Å."}, "known_errors": ["Against 9 binding energies of H, O and small molecules on Ru, Rh and Ir, derived from measurements, the mean absolute error was 0.33 eV (29% of the mean size) in rev-vdW-DF2, 0.49 (43%) in r²SCAN+rVV10, 0.33 (29%) in optB88-vdW and 0.29 (25%) in RPBE. In rev-vdW-DF2, all of them were too strong. RPBE's error is mostly that of NH₃ and two alkanes, which it binds too weakly or not at all. In rev-vdW-DF2, 7 differences between them of over 0.2 eV (0.61 on average) were 25% off, and 100% had the right sign. So rev-vdW-DF2 missed our pass mark (0.2 eV and 25%, with differences under 50% off and 85% right in sign). Trends between faces are barely tested. No measured case had a halogen, a precursor or a large ligand, or was on Mo or a compound.", "In all 26 whole reactions that were checked against tabulated enthalpies (of metal halides, carbonyls and RuO₄), all four methods put the way from the gaseous precursor to the film too far uphill, by a mean 1.6 to 1.9 eV a molecule (47% to 57% of the mean size). Their spread doesn't show this error, and how it's shared among the steps is unknown.", "That check is of clean faces. Among spectators only two values were checked, water's binding among O on Ru and CO's barrier to burning among O on Rh (with 0.44 of a layer, against the measured 0.5), and the mean absolute error was 0.18 eV (20% of the mean size) in rev-vdW-DF2, 0.33 (37%) in r²SCAN+rVV10, 0.18 (21%) in optB88-vdW and 0.27 (30%) in RPBE. These are too few for a pass.", "A lower arrangement may exist. A fragment that is no step's reactant has seldom had such a start.", "Of 161 random states and tops on covered faces, a search twice as long from another seed found one lower by over 0.1 eV for 29 (18%), by 1.12 eV at most, and only a higher one for 25. It found one for 1 of the 2 that had none.", "In 14 random cases with no spin in the narrower cells, VASP's r²SCAN+rVV10 gave the saddles' heights over their two ends within 0.008 eV of this program's on average (1.0% of their mean size), and 0.04 eV at worst."], "search": "The learned potential PET-MAD relaxed 112 starts, and then 96 changes to the lowest. The starts brought the free molecule down onto the layer, and as that could bond its centre to the surface, 72 more were docked. Another learned potential relaxed the lowest again, with more starts. DFT relaxed 5 of the proposed structures.", "reaction": "TiCl4(g) → TiCl4*", "its_energy_eV": {"covered": {"rev-vdW-DF2": -0.53, "r²SCAN+rVV10": -0.54, "optB88-vdW": -0.65, "RPBE": 0.35, "range": "1.00 eV, 193% of their mean size (0.12 eV without RPBE)", "signs": "differ, but only by RPBE's"}, "clean": {"rev-vdW-DF2": -0.77, "r²SCAN+rVV10": -0.77, "optB88-vdW": -0.79, "RPBE": 0.67}}, "rise_from_the_clean_face_eV": {"rev-vdW-DF2": 0.24, "r²SCAN+rVV10": 0.23, "optB88-vdW": 0.14, "RPBE": -0.33, "range": "0.57 eV, 243% of their mean size (0.10 eV without RPBE)", "signs": "differ, but only by RPBE's"}, "in_rev-vdW-DF2": {"bonded": "Ti to 1 Si", "bonded_on_the_clean_face": "Ti to 2 Si and 1 Ti; Cl to 1 Ti (×2)", "bonds_to_the_slab_Å": {"Ti1–Si(l)": [2.87]}, "own_bonds_Å": {"Ti1–Cl2": 2.22, "Ti1–Cl3": 2.21, "Ti1–Cl4": 2.23, "Ti1–Cl5": 2.23}, "bader_charge_e": -0.22, "bader_charges_e": {"Ti1": 1.88, "Cl2": -0.53, "Cl3": -0.48, "Cl4": -0.54, "Cl5": -0.55}, "work_function_eV": {"the_layer_alone": 5.03, "with_it": 5.62}, "wavenumbers_cm-1": "14 18 26 41 55 57 109 110 135 138 156 332 425 431 439", "structure_Å": "Ti1 0.00 0.00 3.97; Cl2 1.86 1.19 3.78; Cl3 -0.14 -0.22 6.16; Cl4 -1.91 1.08 3.56; Cl5 0.18 -2.16 3.41; Si(l) 0.08 0.12 1.10"}, "run_times": ["a search for a fragment's layers with the learned potential PET-MAD (102 atoms): 2,171 s on 16 vCPUs (AMD EPYC).", "anneals by molecular dynamics, and relaxations with a learned potential, and not DFT (84 atoms): 143 s on one shared H100.", "relaxations with a learned potential, and not DFT, 2 runs (84 to 89 atoms): 1 to 18 s each on one shared H100.", "rev-vdW-DF2 relaxation of a slab in our DFT code, 7 runs (84 to 89 atoms): 62 to 462 s each on 16 vCPUs (AMD EPYC, Intel Xeon).", "rev-vdW-DF2 single point on a slab in our DFT code, with a search for lower electronic states, 4 runs (84 to 89 atoms): 19 to 460 s each on 16 vCPUs (AMD EPYC, Intel Xeon).", "a search for a fragment's poses with the learned potential PET-MAD (89 atoms): 1,097 s on 16 vCPUs (Intel Xeon).", "r²SCAN+rVV10 single point on a slab in our DFT code, with a search for lower electronic states, 2 runs (84 to 89 atoms): 141 to 252 s each on 16 vCPUs (AMD EPYC, Intel Xeon).", "optB88-vdW single point on a slab in our DFT code, with a search for lower electronic states, 2 runs (84 to 89 atoms): 47 to 48 s each on 16 vCPUs (AMD EPYC).", "RPBE single point on a slab in our DFT code, with a search for lower electronic states, 2 runs (84 to 89 atoms): 47 to 69 s each on 16 vCPUs (Intel Xeon).", "rev-vdW-DF2 force constants of an adsorbate by finite differences in our DFT code (89 atoms): 640 s on 16 vCPUs (Intel Xeon)."]}